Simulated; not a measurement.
{"formula": "Mg3CrN3", "space_group": "Cmcm", "property": "dielectric response", "method": {"name": "r²SCAN finite displacements for the vibrations and the Born charges, by forces and Berry phases, and PBEsol+U (U = 2.8 eV on Cr) perturbation theory for the electronic permittivity, at 0 K, in its magnetic order", "program": "dft", "known_error": "In our tests on magnetic insulators, nearly all with a U, PBEsol's electronic permittivity on its own structures was typically 17% above the measured one (17 crystals, whose mean errors ran from 5 to 40%), and in CrN, where it stood in as it does here, both permittivities were about 35% above those of one measured film."}, "notes": ["The indices and the reflectance, at normal incidence, hold well below the gap and above the vibrations, and the polarisability is by Clausius and Mossotti's relation. A single permittivity is a mean over directions, and the single index and the reflectance follow from the mean electronic permittivity. The principal indices are listed lowest first, and the birefringence is their spread.", "Tensors have x along a and y in the plane of a and b, and a Born tensor is that of the atom at its site's listed position, with a row for each direction of the field. An element's sites are numbered in the structure's order.", "The listed frequencies are harmonic, at Γ and transverse, with each degenerate set given once, and a negative one is imaginary. Stability away from Γ wasn't calculated.", "The remaining notes are on the crystal's structure and ground state.", "r²SCAN can choose the wrong magnetic order, or give one to a crystal that really has none."], "caution": "Some of these results are doubtful; see the notes after them.", "values": {"static_permittivity": null, "electronic_permittivity": 8.97, "ionic_permittivity": null, "refractive_index": 3.0, "principal_refractive_indices": [2.579, 2.889, 3.451], "birefringence": 0.872, "reflectance_below_the_gap": 0.249, "electronic_polarisability_Å3_per_formula_unit": 14.1, "static_permittivity_tensor": null, "electronic_permittivity_tensor": [[8.35, 0, 0], [0, 6.65, 0], [0, 0, 11.9]], "born_charges_e": [{"site": "Mg1", "mean": 2.62, "tensor": [[2.99, 0, 0], [0, 2.37, 0], [0, 0, 2.51]]}, {"site": "Mg2", "mean": 2.2, "tensor": [[1.9, -0.87, 0], [-0.32, 2.09, 0], [0, 0, 2.63]]}, {"site": "Cr", "mean": 0.29, "tensor": [[4.79, 0, 0], [0, 1.54, 0], [0, 0, -5.46]]}, {"site": "N1", "mean": -2.66, "tensor": [[-3.23, 0, 0], [0, -3.72, 0], [0, 0, -1.02]]}, {"site": "N2", "mean": -2.33, "tensor": [[-4.17, 0.48, 0], [0.88, -2.18, 0], [0, 0, -0.65]]}], "infrared_active_frequencies_cm-1": [185, 208, 242, 255, 263, 277, 336, 345, 356, 367, 426, 456, 489, 693, 815, 832], "permittivity_that_each_adds": null, "other_optical_frequencies_cm-1": [-38, 177, 215, 223, 237, 248, 255, 265, 269, 296, 300, 366, 367, 379, 418, 440, 449, 469, 503, 536, 724, 738, 846], "highest_polar_longitudinal_frequency_cm-1": 905}, "structure": {"cell": {"a": 7.782, "b": 9.558, "c": 4.365}, "sites": [["Mg", "4c", 0, 0.1046, 0.25], ["Mg", "8g", 0.2251, 0.387, 0.25], ["Cr", "4c", 0, 0.6875, 0.25], ["N", "4c", 0, 0.8793, 0.25], ["N", "8g", 0.2066, 0.6167, 0.25]], "relaxed_in": "r²SCAN", "starting_structure": "a guess, made by putting other elements into another crystal's structure, and relaxing or resizing it with learned potentials"}, "ground_state": {"method": "r²SCAN", "program": "dft", "energy_above_hull_meV_per_atom": 88, "magnetic_order": "antiferromagnetic"}, "notes_on_the_results": {"notes": ["Those differ slightly, which adds to the error of any difference between the runs, and can by itself fail a check.", "Perturbation theory here doesn't take r²SCAN with spin, so the electronic permittivity is PBEsol+U's, on the same structure. HSE06 gave no electronic permittivity. The response to a field didn't converge with the k-points of our usual mesh, and no finer one was run. So PBEsol stood in for HSE06, with a U of 2.8 eV on Cr. In our tests PBEsol+U's value was 8 to 34% above HSE06's in seven magnets, and 81% in one with a narrow gap, so it doesn't compare well with another crystal's in HSE06.", "The static permittivity is too unsure to count as a result. A vibration at Γ is imaginary, at 38i cm⁻¹, so in r²SCAN the crystal would distort, unless zero-point motion or heat holds it. The ions' response holds only at a minimum. Moving the atoms along the vibration at 38i cm⁻¹ would lower the space group to P2_1/m. As calculated, the static permittivity would be 26.0 along a, 17.2 along b and 25.7 along c, with a mean of 23.0.", "The lowest optical vibration's kinetic energy is 65% Mg and 28% N, and the highest one's 99% N.", "By site, the lowest vibration's kinetic energy is 60% Mg2 and 24% N2.", "With so narrow a gap the electronic permittivity can be far off.", "The structure's symmetry forbids piezoelectricity.", "For comparison, the crystal was relaxed again and calculated wholly in PBEsol, with a U of 2.8 eV on Cr. Its volume there is 0.3% smaller. Its gap on the k-mesh is then 1.02 eV. That gives a mean electronic permittivity of 8.94 and a static one of 21.2, with the lowest vibration at 9i cm⁻¹. That relaxation, and any run in PBEsol with phonons or Berry phases, count in this record's times, but not in its values.", "A separate calculation in HSE06, on the structure that is given, and free to go on to a finer k-mesh, gave a mean electronic permittivity of 7.46.", "The remaining notes are on the crystal's structure and ground state.", "Learned potentials relaxed some other structures of this formula and put them higher, and DFT didn't calculate them, so one may still be lower.", "Without a U, the gap in r²SCAN of a compound with moments on an open d shell can be several times too narrow."]}, "run_times": {"this_property": ["r²SCAN finite-difference Γ-point phonons with their ground state (28 atoms, 120 k-points, spin-polarised): 19 min on 16 vCPUs (Intel Xeon).", "r²SCAN single point with Berry-phase polarisation, 18 runs (28 atoms, 180 k-points, spin-polarised): 28 s to 2.0 min each on 16 vCPUs, summing to 22 min.", "HSE06 single point (28 atoms, 45 k-points, spin-polarised): 1.7 min on 16 vCPUs (Intel Xeon).", "HSE06 DFPT permittivity and Born charges with their ground state (28 atoms, 45 k-points, spin-polarised): 1.8 h on 32 vCPUs (Intel Xeon).", "PBEsol+U single point, 2 runs (28 atoms, 36 k-points, spin-polarised): 15 to 16 s each on 4 vCPUs (Intel Xeon).", "PBEsol+U single point, 2 runs (28 atoms, spin-polarised): 19 s (120 k-points) and 23 s (126 k-points) on 16 vCPUs (Intel Xeon).", "PBEsol+U search for the lowest filling of the orbitals (28 atoms, 8 k-points, spin-polarised, light settings): 64 s on 4 vCPUs (Intel Xeon).", "PBEsol+U single point with band energies, 4 runs (28 atoms, spin-polarised): from 16 s (120 k-points, bands at 8 k-points) to 49 s (120 k-points, bands at 103 k-points) on 16 vCPUs (Intel Xeon), summing to 2.0 min.", "PBEsol+U DFPT permittivity and Born charges with their ground state (28 atoms, 72 k-points, 192-point k-mesh for the field's response in a reduced basis, spin-polarised): 7.3 min on 16 vCPUs (AMD EPYC).", "PBEsol+U DFPT permittivity and Born charges with their ground state, 2 runs (28 atoms, 270 k-points, further k-points of its own for the field's response, spin-polarised): 3.2 to 11 min each on 16 vCPUs (Intel Xeon).", "PBEsol+U relaxation (28 atoms, 60 k-points, spin-polarised, 7 steps): 14 s on 16 vCPUs (Intel Xeon).", "PBEsol+U DFPT Γ-point phonons, permittivity and Born charges with their ground state (28 atoms, 72 k-points, 192-point k-mesh for the field's response in a reduced basis, spin-polarised): 73 min on 16 vCPUs (Intel Xeon).", "Together these used 95 vCPU-hours."]}}